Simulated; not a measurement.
{"formula": "Li4Er3TmS8", "space_group": "R-3m", "property": "orbital make-up of the electronic states", "method": {"name": "r²SCAN, with Löwdin's projections of the states", "program": "our DFT code", "known_error": "In our tests on 61 crystals, our DFT code and VASP agreed within 0.05 eV on a centre and 1 point on a share nine times in ten, but another choice of orbitals often changes a share by 10 to 60% of itself, and typically moves a centre by 0.1 eV, or by 0.3 for an early metal's d and 0.7 for a metal's p."}, "notes": ["Our DFT code projects the states on free atoms' orbitals, made orthogonal by Löwdin's method, and our own script averages over energy, so counts and shares are approximate.", "A shell's centre is the mean energy of the middle 80% of its filled states, over all its element's atoms, and its marks are the means around their 10% and 90% points. Its count includes its share of the bonds, so a formally empty shell has one too.", "Energies are from the valence-band top, and states are counted down to −17 eV. A shell may have gaps between its marks, so its centre is a mean and needn't be a level. Weight in a distant band can pull a mark far out, and the centre too.", "The shares of the highest filled and the lowest empty state are means over any states that are degenerate with them. Those within 0.3 eV can differ, since a flatter band nearby can outweigh that state.", "The rest of the states lies in shells that aren't named, such as most elements' outer s, or in no orbital, as between the atoms. Most metals' empty p shells aren't projected on, so their neighbours' counts and shares take in part of that weight.", "The d shells of Er and Tm are wide enough to take in part of the neighbours' states, so their weight in the filled states can be too high.", "The remaining notes are on the crystal's structure and ground state.", "Er and Tm are calculated as trivalent, with their 4f electrons held in the core, so those moments and levels are left out. Their PAW files are pslibrary's, regenerated with an added f projector that was set by agreement with VASP.", "Tm's empty 4f level may really lie below the conduction band, and narrow the gap.", "The gap in r²SCAN is usually too narrow, unless a real 4f level lies inside it."], "structure": {"cell": {"a": 7.72, "c": 18.463}, "sites": [["Li", "3a", 0, 0, 0], ["Li", "9e", 0.5, 0, 0], ["Er", "9d", 0.5, 0, 0.5], ["Tm", "3b", 0, 0, 0.5], ["S", "6c", 0, 0, 0.2493], ["S", "18h", 0.1661, 0.8339, 0.5825]], "relaxed_in": "r²SCAN", "starting_structure": "a calculated one from the Alexandria database"}, "values": {"filled_shells": {"Er 5d": {"electrons_per_atom": 1.9, "centre_eV": null, "lower_mark_eV": null, "upper_mark_eV": -1.2}, "Tm 5d": {"electrons_per_atom": 1.8, "centre_eV": null, "lower_mark_eV": null, "upper_mark_eV": -1.2}, "S 3p": {"electrons_per_atom": 4.9, "centre_eV": -1.84, "lower_mark_eV": -3.2, "upper_mark_eV": -0.7}}, "shares_within_0.3_eV_of_the_valence_band_top_percent": {"S 3p": 97, "Er 5d": 1, "the rest": 2}, "shares_within_0.3_eV_of_the_conduction_band_bottom_percent": {"Er 5d": 60, "Tm 5d": 19, "S 3p": 10, "the rest": 11}, "shares_of_the_highest_filled_state_percent": {"S 3p": 98, "the rest": 2}, "shares_of_the_lowest_empty_state_percent": {"Er 5d": 57, "Tm 5d": 24, "S 3p": 8, "the rest": 10}}, "ground_state": {"method": "r²SCAN", "program": "our DFT code", "energy_above_hull_meV_per_atom": 0, "magnetic_order_without_4f_moments": "none"}, "notes_on_the_results": {"notes": ["Part of Er 5d lies far down, among the s bands, which pull its lower mark down to −11.5 eV, and can pull its centre too, which comes out at −3.39 eV, so neither is given as a value.", "Part of Tm 5d lies far down, among the s bands, which pull its lower mark down to −11.5 eV, and can pull its centre too, which comes out at −3.43 eV, so neither is given as a value."]}, "run_times": {"this_property": ["Our DFT code, r²SCAN single point with density of states (16 atoms, 4×4×4 k-mesh, 9×9×9 k-mesh for the density of states): 18 s on 16 vCPUs (Intel Xeon)."]}}